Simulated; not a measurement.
{"formula": "C4H13NO6P2Zn", "space_group": "P-1", "property": "effective masses", "method": {"name": "r²SCAN+rVV10 without spin–orbit coupling or phonons, as the bare bands' conductivity masses, averaged over each edge's carriers at 300 K", "program": "The DFT code and BoltzTraP2 26.3.1", "known_error": "We have no test on bands as narrow as its holes', whose masses depend strongly on the functional, and whose real carriers often hop as small polarons, while in our tests the electrons' masses of 12 semiconductors were 8% off HSE06's."}, "notes": ["The layers lie in the ab plane.", "A carrier's mass is the harmonic mean over directions.", "The distance to the next band is the least at one k-point, among the states within 0.1 eV of the edge.", "Values are capped at 50 mₑ. A heavier mass is only rough, and the interpolation's noise can make it far too light.", "Coordinates of k are in the reciprocal axes of the conventional cell.", "The remaining notes are on the crystal's structure and ground state.", "The gap in r²SCAN+rVV10 is typically 20 to 30% too narrow, by our tests."], "caution": "Some of these results are doubtful; see the notes after them.", "values": {"electron_mass_mₑ": 1.1, "electron_masses_by_direction_mₑ": {"at 25° from the normal to the bc plane": 0.68, "at 7° from [10−1]": 0.89, "at 4° from b": 6.4}, "electron_mass_within_layers_mₑ": 1.3, "electron_density_of_states_mass_mₑ": 1.6, "effective_density_of_conduction_states_at_300_K_per_cm3": 5.2e+19, "conduction_bottom_at": "Γ", "distance_to_the_next_conduction_band_eV": 0.79, "hole_mass_mₑ": 5.0, "hole_masses_by_direction_mₑ": {"along a": 1.7, "at 20° from [011]": "over 50", "at 18° from [01−1]": "over 50"}, "hole_mass_within_layers_mₑ": 3.3, "hole_density_of_states_mass_mₑ": 7.4, "effective_density_of_valence_states_at_300_K_per_cm3": 5.1e+20, "valence_top_at": "zone-boundary point k = (0.5, 0, 0)", "distance_to_the_next_valence_band_eV": 0.2}, "structure": {"cell": {"a": 4.802, "b": 9.891, "c": 10.291, "alpha": 94.08, "beta": 97.98, "gamma": 90.57}, "sites": [["N", "2i", 0.1504, 0.0557, 0.1905], ["H", "2i", 0.0593, 0.4176, 0.3471], ["H", "2i", -0.0084, 0.0608, 0.2485], ["H", "2i", 0.0974, 0.6247, 0.2287], ["H", "2i", 0.066, 0.4841, 0.9037], ["H", "2i", 0.1059, 0.1194, 0.114], ["H", "2i", 0.1583, 0.9579, 0.1508], ["H", "2i", 0.1839, 0.6761, 0.7683], ["H", "2i", 0.2618, 0.579, 0.4858], ["H", "2i", 0.3118, 0.3953, 0.6527], ["H", "2i", 0.3384, 0.0826, 0.2482], ["H", "2i", 0.32, 0.7267, 0.0068], ["H", "2i", 0.4676, 0.3408, 0.4013], ["H", "2i", 0.5032, 0.4904, 0.7888], ["Zn", "2i", 0.3504, 0.1116, 0.6288], ["C", "2i", 0.1068, 0.4073, 0.827], ["C", "2i", 0.1658, 0.5988, 0.6859], ["C", "2i", 0.292, 0.4681, 0.7362], ["C", "2i", 0.3041, 0.6498, 0.5732], ["P", "2i", 0.1809, 0.8135, 0.5288], ["P", "2i", 0.2347, 0.2608, 0.9079], ["O", "2i", 0.001, 0.2097, 0.9785], ["O", "2i", 0.1406, 0.1914, 0.4827], ["O", "2i", 0.2666, 0.8484, 0.3973], ["O", "2i", 0.3039, 0.9155, 0.6441], ["O", "2i", 0.3391, 0.1554, 0.8126], ["O", "2i", 0.5044, 0.6924, 0.986]], "relaxed_in": "r²SCAN+rVV10", "starting_structure": "a measured one from the Crystallography Open Database"}, "ground_state": {"method": "r²SCAN+rVV10", "program": "dft", "energy_above_hull_meV_per_atom": 24, "magnetic_order": "none"}, "notes_on_the_results": {"notes": ["Holes, whose edge lies at the zone-boundary point k = (0.5, 0, 0): 1.66 mₑ along a, 420 at 20° from [011] and 660 at 18° from [01−1], with a harmonic mean of 4.95. Within the layers the mass runs from 1.66 mₑ along a to 460 along b, with a harmonic mean of 3.31, or 3.22 with the heavier counted as 50. Their density-of-states mass, with all bands and valleys, is 7.41 mₑ. At the edge's own wavevector, the next band lies 0.34 eV lower. Among the states within 0.1 eV of the edge, that vertical distance falls to about 0.20 eV.", "HSE06 puts the valence top near k = (0.5, 0.16, −0.21), so the holes' masses may differ from these."]}, "run_times": {"this_property": ["r²SCAN+rVV10 single point with band energies, 6 runs (54 atoms, 20 k-points): from 9 s (bands at 1 k-point) to 51 s (bands at 320 k-points) on 16 vCPUs (AMD EPYC), summing to 3.2 min.", "BoltzTraP2, band interpolation and Boltzmann transport (54 atoms, 6 bands, 585 irreducible k-points): 8 s on 4 vCPUs (AMD EPYC).", "Together these used 52 vCPU-minutes."]}}